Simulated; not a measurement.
{"material": "amorphous Fe₅₆Co₂₀B₁₆Ta₈", "nominal_atomic_percent": {"B": 16.0, "Co": 20.0, "Fe": 56.0, "Ta": 8.0}, "how_its_cells_were_made": "The learned potential PET-OMat-S 1.0 cooled 4 melts of about 100 atoms (starting temperature 3100 to 3900 K) at 85 to 110 K/ps, with its pressure corrected to DFT's, to 45% of their starting temperature, and then to 300 K in a few ps. VASP, in r²SCAN at one k-point, with collinear spin from a ferromagnetic start, then relaxed each glass's atoms and volume at 0 K. So fast a quench leaves more disorder than a real glass has, and the composition may really crystallise or unmix.", "cell": "Number 4 of 4. One cell's values scatter about the glass's.", "atoms_in_the_cell": {"B": 16, "Co": 20, "Fe": 56, "Ta": 8}, "structure": {"method": "A learned potential's quench, relaxed in r²SCAN by VASP.", "cubic_cell_side_angstrom": 10.362, "positions_angstrom": {"B": [[2.51, 2.86, 8.07], [0.32, 0.62, 9.12], [10.31, 9.02, 5.84], [1.14, 4.23, 3.2], [5.06, 5.96, 9.74], [10.06, 5.05, 6.69], [6.66, 6.74, 4.36], [3.63, 6.85, 3.06], [3.21, 3.37, 0.78], [7.8, 8.48, 1.04], [7.24, 0.57, 8.26], [0.51, 9.39, 1.88], [4.35, 2.62, 4.8], [6.15, 3.59, 9.78], [5.69, 4.17, 2.5], [2.68, 1.73, 4.15]], "Co": [[0.52, 8.91, 9.58], [8.72, 5.56, 8.04], [9.12, 3.28, 6.66], [1.83, 2.52, 9.94], [1.1, 0.62, 0.67], [9.45, 5.23, 0.15], [8.69, 9.47, 2.83], [6.44, 9.48, 6.89], [8.53, 2.54, 4.41], [0.31, 8.59, 3.89], [4.88, 4.51, 0.67], [1.9, 7.67, 2.31], [8.98, 1.68, 8.48], [6.17, 2.48, 3.53], [5.6, 7.12, 6.13], [6.52, 3.33, 5.66], [9.83, 7.81, 1.42], [5.82, 5.09, 7.83], [6.06, 7.61, 0.52], [2.73, 8.0, 8.74]], "Fe": [[5.08, 7.47, 8.45], [2.17, 10.24, 2.84], [7.05, 1.58, 10.08], [9.7, 7.0, 6.02], [1.64, 10.34, 5.14], [7.99, 1.68, 2.14], [8.87, 6.77, 3.82], [0.32, 4.02, 8.69], [7.4, 7.37, 7.66], [6.48, 2.66, 7.86], [0.66, 2.39, 4.76], [5.47, 2.25, 1.23], [2.86, 5.16, 2.15], [7.1, 0.28, 4.16], [2.97, 1.6, 6.32], [1.65, 7.92, 6.17], [1.73, 2.44, 2.31], [5.52, 6.25, 2.46], [1.23, 9.78, 7.44], [3.12, 8.42, 4.37], [7.79, 1.24, 6.39], [3.38, 6.28, 6.74], [3.92, 3.09, 2.77], [1.62, 4.21, 6.7], [4.31, 8.82, 2.24], [7.47, 4.68, 3.56], [3.75, 6.99, 0.64], [7.39, 3.88, 1.2], [6.98, 9.26, 9.41], [3.46, 1.06, 1.03], [7.98, 6.31, 1.65], [7.63, 5.5, 5.87], [2.38, 9.08, 0.56], [2.61, 0.62, 8.83], [8.79, 7.53, 9.71], [5.46, 8.88, 4.64], [4.39, 0.68, 3.49], [0.71, 1.78, 7.33], [9.5, 0.39, 5.08], [6.34, 10.22, 1.61], [2.58, 3.79, 4.64], [8.14, 3.7, 9.16], [5.38, 1.1, 5.76], [10.22, 0.92, 2.78], [1.09, 4.29, 0.86], [9.96, 4.63, 4.68], [7.03, 5.7, 9.87], [9.6, 3.6, 2.49], [9.75, 2.46, 0.34], [8.0, 8.55, 5.27], [6.82, 8.16, 2.87], [4.31, 2.59, 9.32], [0.18, 5.88, 2.41], [1.29, 6.68, 0.2], [5.15, 0.76, 8.06], [4.18, 3.6, 6.83]], "Ta": [[0.61, 6.68, 8.15], [9.08, 9.51, 7.74], [4.82, 5.12, 4.62], [4.58, 9.56, 9.93], [3.81, 9.26, 6.78], [2.98, 5.01, 9.16], [1.71, 6.18, 4.47], [9.05, 10.26, 0.36]]}}, "density": {"method": "The volume that VASP's r²SCAN gave after the learned potential's quench.", "known_error": "Against 31 measured amorphous metals it was 3% high on average, and its root-mean-square error in a change was 9%.", "g_per_cm3": 8.85}}